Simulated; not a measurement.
{"formula": "SrMg2", "space_group": "Fd-3m", "property": "plasma frequency and Fermi velocity", "method": {"name": "r²SCAN", "program": "The DFT code and BoltzTraP2 26.3.1", "known_error": "In our tests on 28 metals, its plasma frequencies missed the measured ones by 13% in the median and were mostly too high, most of all in the magnets Fe and FeSn, at 1.7 and 2.6 times the measured."}, "notes": ["BoltzTraP2 interpolated the bands from 256 irreducible k-points. The sums over the Fermi surface are at 300 K, without spin–orbit coupling. The plasma frequency is Drude's, unscreened. All electrons are taken to have one mean free path λ, which isn't calculated. Correlations that make electrons heavier are left out."], "structure": {"origin_choice": 2, "cell": {"a": 9.107}, "sites": [["Sr", "8a", 0.125, 0.125, 0.125], ["Mg", "16d", 0.5, 0.5, 0.5]], "relaxed_in": "r²SCAN", "starting_structure": "a calculated one from the Open Quantum Materials Database"}, "values": {"plasma_frequency_eV": 4.43, "rms_fermi_velocity_1e5_m_per_s": 5.34, "resistivity_times_mean_free_path_1e-16_ohm_m2": 15.3}, "ground_state": {"method": "r²SCAN", "program": "dft", "energy_above_hull_meV_per_atom": 0, "magnetic_order": "none"}, "notes_on_the_results": {"notes": ["On their own k-mesh, these sums have 0.83 states per eV and atom at the Fermi level."]}, "run_times": {"this_property": ["r²SCAN single point with band energies, 3 runs (6 atoms, 6×6×6 k-mesh): from 7 s (bands at 20 k-points) to 9 s (bands at 47 k-points) on 4 vCPUs (AMD EPYC), summing to 24 s.", "r²SCAN single point with band energies, 4 runs (6 atoms, 6×6×6 k-mesh): from 7 s to 10 s (both of those: bands at 320 k-points) on 16 vCPUs (AMD EPYC), summing to 31 s.", "BoltzTraP2, band interpolation and Boltzmann transport, 4 runs (6 atoms, 6 bands): from 6 s (20 irreducible k-points) to 8 s (256 irreducible k-points) on 4 vCPUs (AMD EPYC), summing to 27 s.", "Together these used 12 vCPU-minutes."]}}